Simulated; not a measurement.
{"formula": "CaRh6Se8", "space_group": "R-3", "property": "orbital make-up of the electronic states", "method": {"name": "r²SCAN, with Löwdin's projections of the states", "program": "our DFT code", "known_error": "In our tests on 61 crystals, our DFT code and VASP agreed within 0.05 eV on a centre and 1 point on a share nine times in ten, but another choice of orbitals often changes a share by 10 to 60% of itself, and typically moves a centre by 0.1 eV, or by 0.3 for an early metal's d and 0.7 for a metal's p."}, "notes": ["Our DFT code projects the states on free atoms' orbitals, made orthogonal by Löwdin's method, and our own script averages over energy, so counts and shares are approximate.", "A shell's centre is the mean energy of the middle 80% of its filled states, over all its element's atoms, and its marks are the means around their 10% and 90% points. Its count includes its share of the bonds, so a formally empty shell has one too.", "Energies are from the Fermi level, and states are counted down to −12 eV, or −17 for Se 4p. A shell may have gaps between its marks, so its centre is a mean and needn't be a level. Weight in a distant band can pull a mark far out, and the centre too.", "Densities of states are of both spins, and are converged to about 5%, except beside narrow peaks and in dips. Those at the Fermi level are averaged over about 0.1 eV, so beside a steep edge they take in its tail.", "The rest of the states lies in shells that aren't named, such as most elements' outer s, or in no orbital, as between the atoms. Most metals' empty p shells aren't projected on, so their neighbours' counts and shares take in part of that weight.", "The empty d shell of Ca is projected on for the shares, and not for the counts.", "The d shell of Ca is wide enough to take in part of the neighbours' states, so its weight at the Fermi level can be too high.", "These states are calculated without spin–orbit coupling, which would split Se 4p."], "structure": {"cell": {"a": 9.427, "c": 11.563}, "sites": [["Ca", "3a", 0, 0, 0], ["Rh", "18f", 0.0211, 0.1996, 0.3871], ["Se", "6c", 0, 0, 0.2462], ["Se", "18f", 0.0059, 0.3885, 0.2477]], "relaxed_in": "r²SCAN", "starting_structure": "a calculated one from the Alexandria database"}, "values": {"filled_shells": {"Rh 4d": {"electrons_per_atom": 8.1, "centre_eV": -2.75, "lower_mark_eV": -5.3, "upper_mark_eV": -0.8}, "Se 4p": {"electrons_per_atom": 4.4, "centre_eV": -4.17, "lower_mark_eV": -6.2, "upper_mark_eV": -1.1}}, "states_at_the_fermi_level_per_eV_per_atom": 0.56, "mean_states_per_eV_per_atom_in_ranges_from_the_fermi_level": {"−1.5 to 0 eV": 0.79, "−0.3 to 0 eV": 0.44, "0 to 0.3 eV": 0.44, "0 to 1.5 eV": 0.48}, "shares_at_the_fermi_level_percent": {"Rh 4d": 58, "Se 4p": 35, "Ca 3d": 1, "the rest": 6}, "states_at_the_fermi_level_per_eV_per_atom_of_its_element": {"Ca 3d": 0.12, "Rh 4d": 0.81, "Se 4p": 0.37}}, "ground_state": {"method": "r²SCAN", "program": "our DFT code", "energy_above_hull_meV_per_atom": 112, "magnetic_order": "none"}, "notes_on_the_results": {"notes": ["Within 1.5 eV of the Fermi level the density of states, per eV and atom and averaged over about 0.1 eV, is highest (1.22) at −1.05 eV. Within 1.5 eV of the Fermi level it is lowest (0.086) at +0.35 eV."]}, "run_times": {"this_property": ["Our DFT code, r²SCAN single point with density of states, 2 runs (15 atoms, 6×6×6 k-mesh, 10×10×10 k-mesh for the density of states): 84 s each on 16 vCPUs (Intel Xeon).", "Of these, the runs added for the analysis of the shells (methods run: r²SCAN) used 22 vCPU-minutes.", "Of these, the runs added for the analysis of the Fermi level (methods run: r²SCAN) used 22 vCPU-minutes.", "A calculation may also rest on runs that weren't added for it."]}}